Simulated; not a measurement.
{"formula": "CuAu6", "space_group": "P4/mmm", "property": "plasma frequency and Fermi velocity", "method": {"name": "r²SCAN", "program": "The DFT code and BoltzTraP2 26.3.1", "known_error": "In our tests on 28 metals, its plasma frequencies missed the measured ones by 13% in the median and were mostly too high, most of all in the magnets Fe and FeSn, at 1.7 and 2.6 times the measured."}, "notes": ["BoltzTraP2 interpolated the bands from 1014 irreducible k-points. The sums over the Fermi surface are at 300 K, without spin–orbit coupling. The plasma frequency is Drude's, unscreened. All electrons are taken to have one mean free path λ, which isn't calculated. Correlations that make electrons heavier are left out."], "caution": "The crystal's structure or ground state is in some doubt; see the notes after the results.", "values": {"plasma_frequency_eV": 5.86, "rms_fermi_velocity_1e5_m_per_s": 10.2, "resistivity_times_mean_free_path_1e-16_ohm_m2": 15.8, "lowest_plasma_frequency_eV": 5.84, "highest_plasma_frequency_eV": 5.9, "resistivity_times_mean_free_path_along_best_axis_1e-16_ohm_m2": 15.2, "resistivity_times_mean_free_path_along_worst_axis_1e-16_ohm_m2": 16.1}, "structure": {"cell": {"a": 3.97, "c": 8.023}, "sites": [["Cu", "1a", 0, 0, 0], ["Au", "1b", 0, 0, 0.5], ["Au", "1c", 0.5, 0.5, 0], ["Au", "4i", 0, 0.5, 0.2537]], "relaxed_in": "r²SCAN", "starting_structure": "a calculated one from the Alexandria database"}, "ground_state": {"method": "r²SCAN", "program": "dft", "energy_above_hull_meV_per_atom": 64, "magnetic_order": "none"}, "notes_on_the_results": {"notes": ["The plasma frequency is 5.84 eV in the ab plane and 5.90 along c, with a root mean square of 5.86. On their own k-mesh, these sums have 0.23 states per eV and atom at the Fermi level.", "The resistivity times λ is 16.1 × 10⁻¹⁶ Ω m² in the ab plane and 15.2 along c, with a harmonic mean of 15.8.", "The remaining notes are on the crystal's structure and ground state.", "Another structure of this formula, one from Alexandria in space group R-3m, lies 20 meV per atom below the crystal."]}, "run_times": {"this_property": ["r²SCAN single point with band energies, 2 runs (7 atoms, 384 k-points): 18 s (bands at 72 k-points) and 21 s (bands at 164 k-points) on 4 vCPUs (Intel Xeon).", "r²SCAN single point with band energies, 5 runs (7 atoms, 384 k-points): from 5 s (bands at 400 k-points) to 14 s (bands at 320 k-points) on 16 vCPUs (AMD EPYC), summing to 52 s.", "BoltzTraP2, band interpolation and Boltzmann transport, 4 runs (7 atoms, 5 bands): from 12 s (164 irreducible k-points) to 16 s (1,014 irreducible k-points) on 4 vCPUs (AMD EPYC), summing to 54 s.", "Together these used 20 vCPU-minutes."]}}